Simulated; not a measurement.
{"formula": "Ti3Zn3C", "space_group": "Fd-3m", "property": "shifts of the vibrations at Γ with pressure", "method": {"name": "harmonic modes at Γ, from force constants by displacements in r²SCAN, in cells with 2% less and more volume, with the shape and atoms relaxed, in the same magnetic order", "program": "The DFT code, with our own scripts for the modes and their slopes", "known_error": "In our only test on a metal, Sb, the slope was nearly twice the measured one, while in 14 insulators without moments, half of 62 measured slopes, all under 10 cm⁻¹ per GPa, were met within 0.4."}, "notes": ["A Grüneisen parameter is −d ln ν/d ln V, and a slope is that times the frequency over the bulk modulus, both at zero pressure and 0 K.", "In our tests, two codes' Grüneisen parameters differed by up to 0.15 for lines above 170 cm⁻¹, and mostly by up to 0.4 for those from 90 to 150, and none under 90 was compared. For a line near 90 cm⁻¹ that pressure softens fast, they were −5.9 and −4.4.", "In our tests on 20 non-magnetic metals in r²SCAN, 1.5 times the k-points along each axis changed the highest line's Grüneisen parameter by 3% or less in 18, and by 10 and 14% in the other two.", "The k-points can move a metal's low modes far: in our tests a denser mesh raised one by half in one metal, and made a large imaginary one real in another."], "caution": "Some of these results are doubtful; see the notes after them.", "values": {"highest_mode_slope_cm-1_per_GPa": 4.5, "highest_mode_gruneisen_parameter": 1.07, "least_gruneisen_parameter_of_modes_from_50_cm-1": 0.24, "modes": [{"frequency_cm-1": 99, "symmetry": "T2u", "allowed_in": "neither Raman nor infrared", "gruneisen_parameter": 2.6, "slope_cm-1_per_GPa": 1.9, "kinetic_energy_and_motion": "Zn 97%"}, {"frequency_cm-1": 107, "symmetry": "Eu", "allowed_in": "neither Raman nor infrared", "gruneisen_parameter": 1.9, "slope_cm-1_per_GPa": 1.5, "kinetic_energy_and_motion": "Zn 98%"}, {"frequency_cm-1": 129, "symmetry": "T1u", "allowed_in": "infrared", "gruneisen_parameter": 1.9, "slope_cm-1_per_GPa": 1.8, "kinetic_energy_and_motion": "Zn 86%"}, {"frequency_cm-1": 141, "symmetry": "T2g", "allowed_in": "Raman", "gruneisen_parameter": 1.1, "slope_cm-1_per_GPa": 1.1, "kinetic_energy_and_motion": "Zn 82%, Ti 18%"}, {"frequency_cm-1": 150, "symmetry": "Eg", "allowed_in": "Raman", "gruneisen_parameter": 1.2, "slope_cm-1_per_GPa": 1.3, "kinetic_energy_and_motion": "Ti 78%, Zn 22%"}, {"frequency_cm-1": 152, "symmetry": "T1g", "allowed_in": "neither Raman nor infrared", "gruneisen_parameter": 1.7, "slope_cm-1_per_GPa": 1.9, "kinetic_energy_and_motion": "Zn 89%"}, {"frequency_cm-1": 154, "symmetry": "T1u", "allowed_in": "infrared", "gruneisen_parameter": 1.8, "slope_cm-1_per_GPa": 1.9, "kinetic_energy_and_motion": "Zn 52%, Ti 44%"}, {"frequency_cm-1": 158, "symmetry": "Eu", "allowed_in": "neither Raman nor infrared", "gruneisen_parameter": 0.7, "slope_cm-1_per_GPa": 0.8, "kinetic_energy_and_motion": "Ti 87%"}, {"frequency_cm-1": 167, "symmetry": "A2u", "allowed_in": "neither Raman nor infrared", "gruneisen_parameter": 1.7, "slope_cm-1_per_GPa": 2.0, "kinetic_energy_and_motion": "Zn 100%"}, {"frequency_cm-1": 175, "symmetry": "T1u", "allowed_in": "infrared", "gruneisen_parameter": 1.54, "slope_cm-1_per_GPa": 1.9, "kinetic_energy_and_motion": "Zn 94%"}, {"frequency_cm-1": 182, "symmetry": "Eg", "allowed_in": "Raman", "gruneisen_parameter": 2.27, "slope_cm-1_per_GPa": 3.0, "kinetic_energy_and_motion": "Zn 78%, Ti 22%"}, {"frequency_cm-1": 185, "symmetry": "T2u", "allowed_in": "neither Raman nor infrared", "gruneisen_parameter": 1.25, "slope_cm-1_per_GPa": 1.6, "kinetic_energy_and_motion": "Ti 52%, Zn 41%"}, {"frequency_cm-1": 188, "symmetry": "T2g", "allowed_in": "Raman", "gruneisen_parameter": 1.75, "slope_cm-1_per_GPa": 2.4, "kinetic_energy_and_motion": "Zn 92%"}, {"frequency_cm-1": 205, "symmetry": "T2g", "allowed_in": "Raman", "gruneisen_parameter": 1.87, "slope_cm-1_per_GPa": 2.7, "kinetic_energy_and_motion": "Ti 89%"}, {"frequency_cm-1": 205, "symmetry": "A1g", "allowed_in": "Raman", "gruneisen_parameter": 1.77, "slope_cm-1_per_GPa": 2.6, "kinetic_energy_and_motion": "Zn 100%"}, {"frequency_cm-1": 209, "symmetry": "T2u", "allowed_in": "neither Raman nor infrared", "gruneisen_parameter": 1.25, "slope_cm-1_per_GPa": 1.9, "kinetic_energy_and_motion": "Zn 56%, Ti 39%"}, {"frequency_cm-1": 222, "symmetry": "Eu", "allowed_in": "neither Raman nor infrared", "gruneisen_parameter": 2.18, "slope_cm-1_per_GPa": 3.5, "kinetic_energy_and_motion": "Zn 91%"}, {"frequency_cm-1": 227, "symmetry": "T1g", "allowed_in": "neither Raman nor infrared", "gruneisen_parameter": 2.08, "slope_cm-1_per_GPa": 3.4, "kinetic_energy_and_motion": "Ti 99%"}, {"frequency_cm-1": 231, "symmetry": "T1u", "allowed_in": "infrared", "gruneisen_parameter": 0.3, "slope_cm-1_per_GPa": 0.5, "kinetic_energy_and_motion": "Ti 92%"}, {"frequency_cm-1": 236, "symmetry": "A1g", "allowed_in": "Raman", "gruneisen_parameter": 0.24, "slope_cm-1_per_GPa": 0.4, "kinetic_energy_and_motion": "Ti 100%"}, {"frequency_cm-1": 240, "symmetry": "A2u", "allowed_in": "neither Raman nor infrared", "gruneisen_parameter": 0.52, "slope_cm-1_per_GPa": 0.9, "kinetic_energy_and_motion": "Ti 92%"}, {"frequency_cm-1": 240, "symmetry": "T1g", "allowed_in": "neither Raman nor infrared", "gruneisen_parameter": 1.63, "slope_cm-1_per_GPa": 2.8, "kinetic_energy_and_motion": "Ti 90%"}, {"frequency_cm-1": 256, "symmetry": "T1u", "allowed_in": "infrared", "gruneisen_parameter": 1.06, "slope_cm-1_per_GPa": 1.9, "kinetic_energy_and_motion": "Ti 87%"}, {"frequency_cm-1": 259, "symmetry": "A2u", "allowed_in": "neither Raman nor infrared", "gruneisen_parameter": 1.7, "slope_cm-1_per_GPa": 3.1, "kinetic_energy_and_motion": "Zn 93%"}, {"frequency_cm-1": 261, "symmetry": "T2u", "allowed_in": "neither Raman nor infrared", "gruneisen_parameter": 1.59, "slope_cm-1_per_GPa": 3.0, "kinetic_energy_and_motion": "Ti 92%"}, {"frequency_cm-1": 261, "symmetry": "T2g", "allowed_in": "Raman", "gruneisen_parameter": 1.01, "slope_cm-1_per_GPa": 1.9, "kinetic_energy_and_motion": "Ti 86%"}, {"frequency_cm-1": 263, "symmetry": "T1u", "allowed_in": "infrared", "gruneisen_parameter": 1.85, "slope_cm-1_per_GPa": 3.5, "kinetic_energy_and_motion": "Zn 97%"}, {"frequency_cm-1": 319, "symmetry": "T2g", "allowed_in": "Raman", "gruneisen_parameter": 1.54, "slope_cm-1_per_GPa": 3.5, "kinetic_energy_and_motion": "Ti 100%"}, {"frequency_cm-1": 527, "symmetry": "T2u", "allowed_in": "neither Raman nor infrared", "gruneisen_parameter": 1.58, "slope_cm-1_per_GPa": 5.9, "kinetic_energy_and_motion": "C 86%; stretches Ti–C"}, {"frequency_cm-1": 544, "symmetry": "T1u", "allowed_in": "infrared", "gruneisen_parameter": 1.0, "slope_cm-1_per_GPa": 3.9, "kinetic_energy_and_motion": "C 90%; stretches Ti–C"}, {"frequency_cm-1": 576, "symmetry": "Eu", "allowed_in": "neither Raman nor infrared", "gruneisen_parameter": 1.38, "slope_cm-1_per_GPa": 5.7, "kinetic_energy_and_motion": "C 98%; stretches Ti–C"}, {"frequency_cm-1": 577, "symmetry": "T1u", "allowed_in": "infrared", "gruneisen_parameter": 1.37, "slope_cm-1_per_GPa": 5.7, "kinetic_energy_and_motion": "C 95%; stretches Ti–C"}, {"frequency_cm-1": 584, "symmetry": "A2u", "allowed_in": "neither Raman nor infrared", "gruneisen_parameter": 1.07, "slope_cm-1_per_GPa": 4.5, "kinetic_energy_and_motion": "C 99%; stretches Ti–C"}], "bulk_modulus_GPa": 140}, "structure": {"origin_choice": 2, "cell": {"a": 11.499}, "sites": [["Ti", "48f", 0.4417, 0.125, 0.125], ["Zn", "16c", 0, 0, 0], ["Zn", "32e", 0.2088, 0.2088, 0.2088], ["C", "16d", 0.5, 0.5, 0.5]], "relaxed_in": "r²SCAN", "starting_structure": "a calculated one from the Materials Project"}, "ground_state": {"method": "r²SCAN", "program": "dft", "energy_above_hull_meV_per_atom": 0, "magnetic_order": "ferromagnetic"}, "notes_on_the_results": {"notes": ["If it's really a metal, free electrons largely hide the infrared lines.", "A separate calculation of its harmonic spectrum, by frozen waves, found no imaginary mode at its own wavevectors.", "The remaining notes are on the crystal's structure and ground state.", "DFT often gives a metal weak moments that the real one lacks, so this one's may not be real."]}, "run_times": {"this_property": ["r²SCAN relaxation in a fixed cell, 3 runs (28 atoms, 6×6×6 k-mesh, spin-polarised): from 46 s (4 steps) to 62 s (3 steps) on 16 vCPUs (AMD EPYC), summing to 2.7 min.", "r²SCAN finite-difference Γ-point phonons with their ground state, 3 runs (28 atoms, 6×6×6 k-mesh, spin-polarised): 14 to 24 min each on 16 vCPUs (Intel Xeon), summing to 58 min.", "Together these used 16 vCPU-hours."]}}